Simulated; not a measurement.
{"formula": "InHf2(PO4)3", "space_group": "R-3c", "property": "lattice thermal conductivity", "of": {"temperature_K": 300}, "method": {"name": "the phonons' Boltzmann equation with three-phonon, four-phonon and isotope scattering, and wave-like tunnelling between branches, on forces from r²SCAN", "program": "The DFT code, and phono3py 4.13, with our own scripts for the force constants, the four-phonon rates and the isotopes' scattering", "known_error": "In our test of r²SCAN near 300 K on 7 crystals with such strongly damped phonons, it was typically a factor of 1.4 from the measured value, and mostly too low. Our first tests had four-phonon rates from the quartic constants alone. With this record's method, on r²SCAN's or r²SCAN+rVV10's forces from the DFT code, 68 crystals' conductivities near 300 K lay a median of 12% above their measured values, and missed them by a factor of 1.3 on average. Most of those have no molecular ion."}, "notes": ["The crystal is taken as perfectly ordered, and any mixing of its elements on one kind of site, as in a solid solution, would usually lower the conductivity, and greatly if their masses differ widely.", "The conductivity is a mean over directions, for the perfect lattice as it is at 0 K, whether or not that survives to this temperature.", "The force constants were fitted to the forces in 40 randomly displaced supercells, with Born charges found by perturbation theory with r²SCAN.", "The strongest bonds set the cubic forces' share, which says little of a loosely held atom.", "The carriers' medians are weighted by the heat that each mode carries, and that of the free path needn't be the product of the other two. These medians follow whichever modes still carry the heat, so more scattering can raise them.", "Branches are counted from the lowest at each wavevector.", "The phonons' mesh has 225 wavevectors, and a listed mode's share of the heat is that of all its equivalent wavevectors together. The modes nearest Γ also stand for the longer waves that the mesh misses, so their shares, and those of the lowest frequencies, depend on the mesh. The four-phonon rates are sampled at random, so the lifetime and share of a mode that is scattered mostly that way can be far off.", "Tunnelling between branches is in the conductivity, and is left out of the shares of the heat and of the medians.", "Wavevectors q are in the reciprocal axes of the conventional cell.", "The values leave out spin–orbit coupling.", "The remaining notes are on the crystal's structure and ground state.", "The gap in r²SCAN is typically 20 to 30% too narrow, by our tests."], "caution": "Some of these results are doubtful; see the notes after them.", "values": {"conductivity_W_per_m_K": 1.0, "conductivity_by_axis_W_per_m_K": {"a": 1.0, "b": 1.0, "c": 1.1}, "isotopically_pure_conductivity_W_per_m_K": 1.0, "conductivity_in_100_nm_grains_W_per_m_K": 1.0, "conductivity_by_axis_within_one_100_nm_grain_W_per_m_K": {"a": 1.0, "b": 1.0, "c": 1.1}, "frequency_below_which_heat_is_carried_in_100_nm_grains_cm-1": {"50%": 103, "90%": 311}, "percent_of_heat_by_the_lowest_three_branches_in_100_nm_grains": 8, "lattice_thermal_diffusivity_mm2_per_s": 0.55, "isochoric_heat_capacity_MJ_per_m3_K": 1.91, "heat_carriers": {"median_free_path_nm": 1.6, "median_speed_km_per_s": 2.0, "median_lifetime_ps": 0.86, "percent_of_heat_capacity_that_carries_half_the_heat": 6.0}, "frequency_below_which_heat_is_carried_cm-1": {"50%": 103, "90%": 305}, "percent_of_heat_by_frequency_cm-1": {"0 to 50": 11, "50 to 100": 37, "100 to 150": 20, "150 to 200": 17, "200 to 250": 4, "250 to 300": 1, "300 to 350": 4, "350 to 400": 3, "over 400": 4}, "percent_of_heat_by_branch": {"1": 4, "2": 3, "3": 1, "4": 0, "5": 1, "6": 2, "7 to 108": 88}, "modes_that_carry_the_most_heat": [{"branch": 9, "at": "q = (1/5, 0, 0)", "equivalent_wavevectors": 6, "frequency_cm-1": 58, "speed_km_per_s": 5.0, "lifetime_ps": 1.2, "percent_of_heat": 2.4}, {"branch": 1, "at": "q = (1/5, 0, 0)", "equivalent_wavevectors": 6, "frequency_cm-1": 25, "speed_km_per_s": 2.2, "lifetime_ps": 5.0, "percent_of_heat": 1.8}, {"branch": 2, "at": "q = (0, 0, 1/3)", "equivalent_wavevectors": 2, "frequency_cm-1": 18, "speed_km_per_s": 3.5, "lifetime_ps": 9.0, "percent_of_heat": 1.3}, {"branch": 1, "at": "q = (0, 0, 1/3)", "equivalent_wavevectors": 2, "frequency_cm-1": 18, "speed_km_per_s": 3.5, "lifetime_ps": 9.0, "percent_of_heat": 1.3}, {"branch": 12, "at": "q = (1/5, 1/5, 1)", "equivalent_wavevectors": 12, "frequency_cm-1": 79, "speed_km_per_s": 3.4, "lifetime_ps": 1.4, "percent_of_heat": 1.2}, {"branch": 9, "at": "q = (2/5, 0, 1/3)", "equivalent_wavevectors": 6, "frequency_cm-1": 65, "speed_km_per_s": 2.9, "lifetime_ps": 2.7, "percent_of_heat": 1.0}, {"branch": 3, "at": "q = (0, 0, 1/3)", "equivalent_wavevectors": 2, "frequency_cm-1": 30, "speed_km_per_s": 6.4, "lifetime_ps": 2.0, "percent_of_heat": 0.9}, {"branch": 9, "at": "q = (0, 2/5, 2/3)", "equivalent_wavevectors": 6, "frequency_cm-1": 67, "speed_km_per_s": 3.3, "lifetime_ps": 1.8, "percent_of_heat": 0.8}], "heat_capacity_weighted_anharmonic_linewidth_percent_of_frequency": 4.8, "cubic_forces_at_classical_thermal_displacements_percent_of_harmonic": 13, "four_phonon_percent_of_heat_carrying_phonons_scattering": 23, "tunnelling_percent_of_conductivity": 45}, "structure": {"cell": {"a": 8.69, "c": 24.248}, "sites": [["In", "6b", 0, 0, 0], ["Hf", "12c", 0, 0, 0.1508], ["P", "18e", 0.2855, 0, 0.25], ["O", "36f", 0.0262, 0.2, 0.9014], ["O", "36f", 0.0508, 0.2125, 0.2001]], "relaxed_in": "r²SCAN", "starting_structure": "a guess, made by putting other elements into another crystal's structure, and relaxing or resizing it with learned potentials"}, "ground_state": {"method": "r²SCAN", "program": "dft", "energy_above_hull_meV_per_atom": 0, "magnetic_order": "none"}, "notes_on_the_results": {"notes": ["The isotopes' scattering is by Tamura's formula, with each atom's density of modes from our own sum over 9,259 wavevectors, in place of phono3py's widths.", "The four-phonon rates are our own sum of the golden rule. Beside the quartic constants, their amplitude has the cubic ones in second order, which cancel much of the quartic term where stiff bonds swing.", "Resonances, which the three-phonon rates already count, are subtracted from the four-phonon ones, and a rate that then falls below zero is set to zero.", "The conductivity along c may not be converged, since the mesh of phonons has no more wavevectors along c than the coarser one that checks it.", "The conductivity would be 26% higher without four-phonon scattering, and unchanged in the relaxation-time approximation.", "The grains' walls are taken to scatter every phonon. The conductivity in grains includes 0.47 W/(m K) of tunnelling, which was calculated again with the walls' scattering added to the modes' widths. The values by axis within one grain include tunnelling.", "Tunnelling isn't calculated again for the mean values without four-phonon scattering and with one isotope of each element, but is held at 0.47 W/(m K).", "By the fitted force constants, the lowest optical mode at Γ is 33 cm⁻¹, moving the atoms mostly perpendicular to c, with 95% of its kinetic energy on In; and the lowest mode of the waves that double the cell, at q = (0, 1/2, 1), is 28 cm⁻¹, moving the atoms mostly perpendicular to c, with 96% of its kinetic energy on In. Under 40 cm⁻¹ the fit can be off by tens of cm⁻¹, and can hide a weak instability. A mode can be low because its atoms are heavy, so these shares needn't show which atom is held most loosely.", "At 300 K its phonons are strongly damped. Heat then also shifts their frequencies, which is left out, and can change the value by a third or more.", "A separate calculation of its harmonic spectrum, by frozen waves, found no imaginary mode at its own wavevectors."]}, "run_times": {"this_property": ["Drawing of randomly displaced supercells: 3 s on 4 vCPUs (AMD EPYC).", "r²SCAN single point, 44 runs: from 10 s (108 atoms, 2 k-points) to 59 s (180 atoms, 4 k-points) on 16 vCPUs (AMD EPYC), summing to 18 min.", "r²SCAN DFPT permittivity and Born charges with their ground state (36 atoms, 25 k-points, further k-points of its own for the field's response): 25 s on 16 vCPUs (AMD EPYC).", "phono3py and our own script, phonon Boltzmann transport with three-phonon scattering and randomly sampled four-phonon processes, after a fit of force constants to given forces (36 atoms, 225 three-phonon q-points): 17 min on 16 vCPUs (Intel Xeon).", "Together these used 9.2 vCPU-hours."]}}